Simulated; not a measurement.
{"formula": "FeBO3", "space_group": "Pnma", "property": "magnetic ordering temperature, exchange couplings and magnons", "method": {"name": "r²SCAN+U (U = 2.5 eV on Fe) fit to collinear orders' energies, with a classical Monte Carlo", "program": "The DFT code and UppASD 6.0.2", "known_error": "On oxides and fluorides with a U it was mostly too low, and came within a quarter of the measured ordering temperature for 7 of 9 in our first test but only 1 of 11 in a second, where it gave 0.1 to 2 times the measured one, and it was far too high for a ferromagnetic iodide."}, "notes": ["The couplings are from the energies of collinear orders, with the relaxed crystal held. 15 runs were made, in cells of up to 40 atoms. The k-meshes have 24 to 48 points.", "The magnons are from linear spin-wave theory without anisotropy.", "The Curie–Weiss temperature is much rougher than an ordering temperature, and can have the wrong sign where couplings compete.", "A coupling's neighbours are the number of such pairs that an atom of its first site has, on average.", "With the same couplings, quantum spins S would have mean-field and Curie–Weiss temperatures (S + 1)/S times as large as these classical ones.", "With a U the couplings and magnons may still be too strong. Classical spins order too low, which can hide that in the temperature.", "The remaining notes are on the crystal's structure and ground state.", "In our tests on oxides, the gap in r²SCAN with a U missed measured ones by 0.5 eV on average, and was about as often too wide as too narrow.", "r²SCAN+U can choose the wrong magnetic order, or give one to a crystal that really has none."], "values": {"neel_temperature_K": 309, "mean_field_temperature_K": 431, "curie_weiss_temperature_K": -483, "model_keeps_the_order": true, "magnon_bandwidth_meV": 45, "fastest_magnon_speed_km_per_s": 15, "mean_spins_with_what_they_induce_μB": {"Fe": 5.0}, "chief_couplings": [{"pair": "Fe–Fe", "distance_Å": 3.58, "neighbours": 4, "spins": "opposed", "J_meV": -19.7}, {"pair": "Fe–Fe", "distance_Å": 3.74, "neighbours": 2, "spins": "opposed", "J_meV": -17.6}, {"pair": "Fe–Fe", "distance_Å": 5.18, "neighbours": 4, "spins": "parallel", "J_meV": -0.8}, {"pair": "Fe–Fe", "distance_Å": 5.18, "neighbours": 4, "spins": "parallel", "J_meV": -0.6}, {"pair": "Fe–Fe", "distance_Å": 5.65, "neighbours": 2, "spins": "parallel", "J_meV": -0.5}, {"pair": "Fe–Fe", "distance_Å": 5.77, "neighbours": 4, "spins": "opposed", "J_meV": -1.1}]}, "measured": ["Measured on FeBO3 (R-3c): Néel temperature 348 K.", "Measured on FeBO3 (R-3c): Néel temperature 75.8 °C (single crystal, 57Fe-enriched)."], "structure": {"cell": {"a": 5.654, "b": 7.479, "c": 4.39}, "sites": [["Fe", "4a", 0, 0, 0], ["B", "4c", 0.1303, 0.25, 0.4954], ["O", "4c", 0.0373, 0.25, 0.2081], ["O", "8d", 0.1854, 0.0926, 0.6444]], "relaxed_in": "r²SCAN+U (U = 2.5 eV on Fe)", "starting_structure": "a calculated one from the Open Quantum Materials Database"}, "ground_state": {"method": "r²SCAN+U", "program": "dft", "energy_above_hull_meV_per_atom": 38, "magnetic_order": "antiferromagnetic"}, "notes_on_the_results": {"notes": ["They are fitted to E = −Σ J e·e over pairs of unit vectors, so a positive J favours parallel spins. There are 7 couplings, out to 5.8 Å, which take in those of longer bonds. Of the couplings, 1 is too small to tell from none, and taken as none. The fit misses the energies by 0.47 meV per spin, where those energies span 120 meV per spin.", "All of one atom's couplings add up to: Fe +111 meV. In such a sum each counts as positive where it favours this order. In the model, parallel spins lie 118 meV per spin above this order, with the structure held.", "In the model this order is stable against every small turn, so no spiral, canting or other order lies lower.", "The remaining notes are on the crystal's structure and ground state.", "The crystal lies 38 meV per atom above another structure of this formula, a measured one (COD 1511131) in space group R-3c."]}, "run_times": {"this_property": ["r²SCAN+U single point, 9 runs (spin-polarised): from 13 s (20 atoms, 48 k-points) to 30 s (40 atoms, 24 k-points) on 4 vCPUs (AMD EPYC), summing to 3.3 min.", "r²SCAN+U single point, 6 runs (40 atoms, spin-polarised): from 10 s to 14 s (both of those: 30 k-points) on 16 vCPUs (AMD EPYC), summing to 71 s.", "UppASD, classical Heisenberg Monte Carlo temperature scan with the model's ground state and spin waves (4 spins and 40 couplings per cell, supercells of some thousands of spins): 26 s on 16 vCPUs (AMD EPYC).", "Together these used 39 vCPU-minutes."]}}